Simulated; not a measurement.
{"series": "Loss of OH from W(OH)Z5 as a radical, in the gas", "what_changes": "the ligand Z, which stays", "about": "These values are gathered from the members' own records, and the series may have further members that aren't given here. A pair of members is compared in the methods that have both. The methods disagree on it if two put it in opposite orders, each by more than any stated margin, and it's otherwise too close to tell if one is within that margin. Signs are counted likewise. A percentage is null where the mean size is within the margin. Agreement between methods doesn't show that they're right.", "quantities": [{"quantity": "the reaction's enthalpy at 298 K, in kJ/mol", "methods_and_checks": ["Single points, in Gaussian bases, on PBE0-D3(BJ) structures, with shared vibrational and spin–orbit terms. CCSD(T) is in a triple-zeta basis, with MP2's correction to quadruple zeta. A member may never have been made. The check that follows covers only the members that are marked as within it. On 30 measured transition metals' bond enthalpies (nearly all to F, Cl or methyl, and none of them to Zr or Hf), ωB97M-V is off by a mean of 18 kJ/mol (4.8%), and passes the marks that were set beforehand."], "members": [{"member": "WF5(OH) (Z = F)", "ωB97M-V": 388.7, "PBE0-D3(BJ)": 394.8, "r²SCAN-D4": 426.9, "ωB97M(2)": 405.0, "CCSD(T)": 405.1}, {"member": "WCl5(OH) (Z = Cl)", "note": "WCl5 has a degenerate ground state, whose spin–orbit lowering (about 13 kJ/mol to first order) is treated only roughly, and may be missed in part or wholly. Every method shares that error.", "ωB97M-V": 260.3, "PBE0-D3(BJ)": 274.0, "r²SCAN-D4": 301.6, "ωB97M(2)": 282.7, "CCSD(T)": 276.9}, {"member": "W(OH)6 (Z = OH, hydroxo)", "ωB97M-V": 309.0, "PBE0-D3(BJ)": 313.5, "r²SCAN-D4": 342.6, "ωB97M(2)": 325.8, "CCSD(T)": 322.1}], "agreement": {"margin": 4.0, "all methods": {"on_each_member's_sign": {"agree": 3, "disagree": 0}, "on_each_pair's_order": {"agree": 3, "disagree": 0}}, "PBE0-D3(BJ) against ωB97M-V": {"on_each_member's_sign": {"agree": 3, "disagree": 0}, "on_each_pair's_order": {"agree": 3, "disagree": 0}, "mean_difference": 8.1, "mean_absolute_difference_as_percent_of_the_mean_size": 2.5, "mean_absolute_difference_in_changes_between_members_as_percent_of_their_mean_size": 7.2}, "r²SCAN-D4 against ωB97M-V": {"on_each_member's_sign": {"agree": 3, "disagree": 0}, "on_each_pair's_order": {"agree": 3, "disagree": 0}, "mean_difference": 37.7, "mean_absolute_difference_as_percent_of_the_mean_size": 11.8, "mean_absolute_difference_in_changes_between_members_as_percent_of_their_mean_size": 6.0}, "ωB97M(2) against ωB97M-V": {"on_each_member's_sign": {"agree": 3, "disagree": 0}, "on_each_pair's_order": {"agree": 3, "disagree": 0}, "mean_difference": 18.5, "mean_absolute_difference_as_percent_of_the_mean_size": 5.8, "mean_absolute_difference_in_changes_between_members_as_percent_of_their_mean_size": 4.8}, "CCSD(T) against ωB97M-V": {"on_each_member's_sign": {"agree": 3, "disagree": 0}, "on_each_pair's_order": {"agree": 3, "disagree": 0}, "mean_difference": 15.4, "mean_absolute_difference_as_percent_of_the_mean_size": 4.8, "mean_absolute_difference_in_changes_between_members_as_percent_of_their_mean_size": 2.7}}}, {"quantity": "the length of the bond that breaks, in Å", "methods_and_checks": ["Relaxed in PBE0-D3(BJ), in the DFT code. On 33 measured gas-phase bond lengths, PBE0-D3(BJ) is off by a mean of 0.009 Å (0.5%), and passes the marks that were set beforehand."], "members": [{"member": "WF5(OH) (Z = F)", "PBE0-D3(BJ)": 1.835}, {"member": "WCl5(OH) (Z = Cl)", "PBE0-D3(BJ)": 1.848}, {"member": "W(OH)6 (Z = OH, hydroxo)", "PBE0-D3(BJ)": 1.937}]}]}